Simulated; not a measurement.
{"formula": "CsNa2AlSb2", "space_group": "Ibam", "property": "orbital make-up of the electronic states", "method": {"name": "r²SCAN+rVV10, with Löwdin's projections of the states", "program": "our DFT code", "known_error": "In our tests on 61 crystals, our DFT code and VASP agreed within 0.05 eV on a centre and 1 point on a share nine times in ten, but another choice of orbitals often changes a share by 10 to 60% of itself, and typically moves a centre by 0.1 eV, or by 0.3 for an early metal's d and 0.7 for a metal's p."}, "notes": ["Our DFT code projects the states on free atoms' orbitals, made orthogonal by Löwdin's method, and our own script averages over energy, so counts and shares are approximate.", "A shell's centre is the mean energy of the middle 80% of its filled states, over all its element's atoms, and its marks are the means around their 10% and 90% points. Its count includes its share of the bonds, so a formally empty shell has one too.", "Energies are from the valence-band top, and states are counted down to −17 eV. A shell may have gaps between its marks, so its centre is a mean and needn't be a level. Weight in a distant band can pull a mark far out, and the centre too.", "The shares of the highest filled and the lowest empty state are means over any states that are degenerate with them. Those within 0.3 eV can differ, since a flatter band nearby can outweigh that state.", "The empty d shell of Cs isn't projected on, so the other atoms' shares take in part of that weight.", "These states are calculated without spin–orbit coupling, which would split Cs 5p and Sb 5p.", "The remaining notes are on the crystal's structure and ground state.", "The gap in r²SCAN+rVV10 is typically 20 to 30% too narrow, by our tests.", "With spin–orbit coupling a gap in r²SCAN+rVV10 is usually too narrow, so it needn't be nearer the real one than the gap without."], "caution": "Some of these results are doubtful; see the notes after them.", "values": {"filled_shells": {"Cs 5p": {"electrons_per_atom": 6.0, "centre_eV": -9.93, "lower_mark_eV": -10.6, "upper_mark_eV": -9.4}, "Al 3p": {"electrons_per_atom": 2.1, "centre_eV": null, "lower_mark_eV": null, "upper_mark_eV": -1.0}, "Sb 5s": {"electrons_per_atom": 1.6, "centre_eV": -8.38, "lower_mark_eV": -9.7, "upper_mark_eV": -4.9}, "Sb 5p": {"electrons_per_atom": 4.2, "centre_eV": -1.44, "lower_mark_eV": -3.8, "upper_mark_eV": -0.4}}, "shares_within_0.3_eV_of_the_valence_band_top_percent": {"Sb 5p": 92, "Al 3p": 2, "the rest": 6}, "shares_within_0.3_eV_of_the_conduction_band_bottom_percent": {"Sb 5p": 21, "Al 3p": 6, "Sb 5s": 3, "the rest": 69}, "shares_of_the_highest_filled_state_percent": {"Sb 5p": 97, "the rest": 2}, "shares_of_the_lowest_empty_state_percent": {"Sb 5p": 22, "Al 3p": 4, "Sb 5s": 3, "the rest": 71}}, "structure": {"cell": {"a": 9.673, "b": 11.337, "c": 7.383}, "sites": [["Cs", "4a", 0, 0, 0.25], ["Na", "8j", 0.1607, 0.3268, 0], ["Al", "4b", 0.5, 0, 0.25], ["Sb", "8j", 0.1579, 0.6158, 0]], "relaxed_in": "r²SCAN+rVV10", "starting_structure": "a calculated one from the Open Quantum Materials Database"}, "ground_state": {"method": "r²SCAN+rVV10", "program": "our DFT code", "energy_above_hull_meV_per_atom": 65, "magnetic_order": "none"}, "notes_on_the_results": {"notes": ["Part of Al 3p lies far down, among the s bands, which pull its lower mark down to −8.8 eV, and can pull its centre too, which comes out at −3.66 eV, so neither is given as a value.", "The highest energy at which Cs 5p holds most of the states is −9.21 eV, with no empty range between that and the next filled states.", "The rest of the states lies in shells that aren't named, such as most elements' outer s, or in no orbital, as between the atoms. At the conduction-band bottom it is so large that the named shells are a poor description. Most metals' empty p shells aren't projected on, so their neighbours' counts and shares take in part of that weight."]}, "run_times": {"this_property": ["Our DFT code, r²SCAN+rVV10 single point with density of states (12 atoms, 4×4×4 k-mesh, 9×9×9 k-mesh for the density of states): 57 s on 16 vCPUs (Intel Xeon)."]}}